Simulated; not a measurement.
{"formula": "V5Fe6Ga", "space_group": "Immm", "property": "orbital make-up of the electronic states", "method": {"name": "r²SCAN, with Löwdin's projections of the states", "program": "our DFT code", "known_error": "In our tests on 61 crystals, our DFT code and VASP agreed within 0.05 eV on a centre and 1 point on a share nine times in ten, but another choice of orbitals often changes a share by 10 to 60% of itself, and typically moves a centre by 0.1 eV, or by 0.3 for an early metal's d and 0.7 for a metal's p."}, "notes": ["Our DFT code projects the states on free atoms' orbitals, made orthogonal by Löwdin's method, and our own script averages over energy, so counts and shares are approximate.", "A shell's centre is the mean energy of the middle 80% of its filled states, over all its element's atoms, and its marks are the means around their 10% and 90% points. Its count includes its share of the bonds, so a formally empty shell has one too.", "Energies are from the Fermi level, and states are counted down to −12 eV, or −17 for V 3d, Ga 4s and Ga 4p. A shell may have gaps between its marks, so its centre is a mean and needn't be a level. Weight in a distant band can pull a mark far out, and the centre too.", "Densities of states are of both spins, and are converged to about 5%, except beside narrow peaks and in dips. Those at the Fermi level are averaged over about 0.1 eV, so beside a steep edge they take in its tail.", "The rest of the states lies in shells that aren't named, such as most elements' outer s, or in no orbital, as between the atoms. Most metals' empty p shells aren't projected on, so their neighbours' counts and shares take in part of that weight.", "The remaining notes are on the crystal's structure and ground state.", "r²SCAN puts the magnetic metals Cr, Fe and Co too low in energy beside many of their compounds, so one that has been made can seem unstable, most of all where that element is among its competing phases.", "r²SCAN can give a metal moments that are too large, or that the real one lacks, and can choose the wrong order."], "structure": {"cell": {"a": 4.147, "b": 5.886, "c": 12.429}, "sites": [["V", "2a", 0, 0, 0], ["V", "4i", 0, 0, 0.3382], ["V", "4j", 0.5, 0, 0.1683], ["Fe", "4h", 0, 0.2632, 0.5], ["Fe", "8l", 0, 0.2446, 0.1702], ["Ga", "2d", 0.5, 0, 0.5]], "relaxed_in": "r²SCAN", "starting_structure": "a calculated one from the Alexandria database"}, "values": {"filled_shells": {"V 3d": {"electrons_per_atom": 3.9, "centre_eV": -2.43, "lower_mark_eV": -4.3, "upper_mark_eV": -0.7}, "Fe 3d": {"electrons_per_atom": 6.7, "centre_eV": -2.99, "lower_mark_eV": -4.5, "upper_mark_eV": -1.0}, "Ga 4s": {"electrons_per_atom": 1.3, "centre_eV": -7.74, "lower_mark_eV": -9.3, "upper_mark_eV": -3.3}, "Ga 4p": {"electrons_per_atom": 3.0, "centre_eV": -3.67, "lower_mark_eV": -6.2, "upper_mark_eV": -1.0}}, "states_at_the_fermi_level_per_eV_per_atom": 0.98, "mean_states_per_eV_per_atom_in_ranges_from_the_fermi_level": {"−1.5 to 0 eV": 0.75, "−0.3 to 0 eV": 0.78, "0 to 0.3 eV": 0.97, "0 to 1.5 eV": 1.3}, "shares_at_the_fermi_level_percent": {"Fe 3d": 55, "V 3d": 34, "Ga 4p": 2, "the rest": 9}, "states_at_the_fermi_level_per_eV_per_atom_of_its_element": {"V 3d": 0.81, "Fe 3d": 1.07, "Ga 4s": 0.018, "Ga 4p": 0.21}}, "ground_state": {"method": "r²SCAN", "program": "our DFT code", "energy_above_hull_meV_per_atom": 94, "magnetic_order": "ferrimagnetic"}, "notes_on_the_results": {"notes": ["Within 1.5 eV of the Fermi level the density of states, per eV and atom and averaged over about 0.1 eV, is highest (1.85) at the upper end of that range. Within 1.5 eV of the Fermi level it is lowest (0.45) at −0.60 eV."]}, "run_times": {"this_property": ["Our DFT code, r²SCAN single point with density of states (12 atoms, 9×9×9 k-mesh, 17×17×17 k-mesh for the density of states, spin-polarised): 2.8 min on 16 vCPUs (AMD EPYC)."]}}